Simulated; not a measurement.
{"formula": "CdTcO4Br", "space_group": "C2/m", "property": "effective masses", "method": {"name": "r²SCAN without spin–orbit coupling or phonons, as the bare bands' conductivity masses, averaged over each edge's carriers at 300 K", "program": "The DFT code and BoltzTraP2 26.3.1"}, "notes": ["A carrier's mass is the harmonic mean over directions.", "The distance to the next band is the least at one k-point, among the states within 0.1 eV of the edge.", "Values are capped at 50 mₑ. A heavier mass is only rough, and the interpolation's noise can make it far too light.", "Coordinates of k are in the reciprocal axes of the conventional cell.", "The remaining notes are on the crystal's structure and ground state.", "The gap of an oxide of Zn, Cd, In or tetravalent Sn in r²SCAN is often half the real one."], "caution": "Some of these results are doubtful; see the notes after them.", "structure": {"cell": {"a": 9.363, "b": 7.327, "c": 9.958, "beta": 119.72}, "sites": [["Cd", "4i", 0.1631, 0, 0.2027], ["Tc", "4i", 0.3592, 0, 0.6543], ["O", "4i", 0.2162, 0, 0.4609], ["O", "4i", 0.4473, 0, 0.3243], ["O", "8j", 0.1682, 0.3106, 0.2608], ["Br", "4i", 0.1624, 0, 0.9354]], "relaxed_in": "r²SCAN", "starting_structure": "a calculated one from the Alexandria database"}, "values": {"electron_mass_mₑ": 4.6, "electron_masses_by_direction_mₑ": {"along b": 2.5, "at 9° from [101]": 5.7, "at 5° from [10−1]": 11}, "electron_density_of_states_mass_mₑ": 5.7, "effective_density_of_conduction_states_at_300_K_per_cm3": 3.4e+20, "conduction_bottom_at": "near k = (0.74, 0, −0.2)", "distance_to_the_next_conduction_band_eV": 0.06, "hole_mass_mₑ": 3.6, "hole_masses_by_direction_mₑ": {"along b": 1.5, "along a": 5.8, "normal to the ab plane": "over 50"}, "hole_density_of_states_mass_mₑ": 5.5, "effective_density_of_valence_states_at_300_K_per_cm3": 3.2e+20, "valence_top_at": "zone-boundary point k = (1, 0, −0.5)", "distance_to_the_next_valence_band_eV": 0.28}, "ground_state": {"method": "r²SCAN", "program": "dft", "energy_above_hull_meV_per_atom": 8, "magnetic_order": "none"}, "notes_on_the_results": {"notes": ["Holes, whose edge lies at the zone-boundary point k = (1, 0, −0.5): 1.52 mₑ along b, 5.81 along a and 1800 normal to the ab plane, with a harmonic mean of 3.62. Their density-of-states mass, with all bands and valleys, is 5.45 mₑ. At the edge's own wavevector, the next band lies 0.39 eV lower. Among the states within 0.1 eV of the edge, that vertical distance falls to about 0.28 eV."], "on_the_method": {"known_error": "We have no test on bands as narrow as its electrons' and holes', whose masses depend strongly on the functional, and whose real carriers often hop as small polarons."}}, "run_times": {"this_property": ["r²SCAN single point with band energies, 4 runs (14 atoms, 45 k-points): from 8 s (bands at 55 k-points) to 29 s (bands at 320 k-points) on 16 vCPUs (AMD EPYC), summing to 81 s.", "r²SCAN single point with band energies (14 atoms, 45 k-points, bands at 1 k-point): 7 s on 4 vCPUs (AMD EPYC).", "BoltzTraP2, band interpolation and Boltzmann transport (14 atoms, 6 bands, 300 irreducible k-points): 3 s on 4 vCPUs (AMD EPYC).", "Together these used 22 vCPU-minutes."]}}